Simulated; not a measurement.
{"formula": "BaO2", "space_group": "I4/mmm", "property": "surface energy and band edges", "of": {"face": "(1 0 5)", "termination": "half a plane of BaO2, with BaO2 at 1.32 Å beneath it as cut"}, "method": {"name": "r²SCAN on a slab, with HSE06 for the band edges that are marked so", "program": "dft", "known_error": "In our tests on ten faces, ionisation energies were on average 0.4 eV off in HSE06 and 0.8 in r²SCAN, and up to 1.1 and 1.7 too low (MgO), and seven faces' affinities 0.3 and 0.4 eV off on average, and up to 0.9 and 1.2; the surface energy is untested."}, "notes": ["The band edges are the crystal's own, and leave out the face's states in the gap.", "The cut leaves half of one plane on each side, and a face that ends in a whole plane can have very different values.", "The cut breaks 23.3 Ba–O (2.69 to 2.79 Å) bonds per nm², for the two new faces together.", "The slab is bare and stoichiometric. A learned potential (PET-OMat) chose its cut and starting positions, from which r²SCAN relaxed it, with its middle held. A reconstruction may have been missed.", "The remaining notes are on the crystal's structure and ground state.", "The gap in r²SCAN is typically 20 to 30% too narrow, by our tests."], "caution": "The crystal's structure or ground state is in some doubt; see the notes after the results.", "values": {"surface_energy_J_per_m2": 0.6, "ionisation_energy_eV": 3.89, "electron_affinity_eV": 1.2, "ionisation_energy_hse06_eV": 4.71, "electron_affinity_hse06_eV": 0.89, "gap_at_face_eV": 2.57, "filled_surface_states_above_valence_top_eV": 0.12, "tensile_surface_stress_averaged_over_directions_N_per_m": 0.2, "outer_atoms_move_out_from_slab_middle_A": {"Ba": -0.17, "O": -0.05}}, "structure": {"cell": {"a": 3.81, "c": 6.858}, "sites": [["Ba", "2a", 0, 0, 0], ["O", "4e", 0, 0, 0.3921]], "relaxed_in": "r²SCAN", "starting_structure": "a measured one from the Crystallography Open Database", "slab": {"atoms": 84, "thickness_A": 18.1, "surface_cell": {"a": 7.62, "b": 10.3, "gamma": 100.7}}}, "ground_state": {"method": "r²SCAN", "program": "dft", "energy_above_hull_meV_per_atom": 0, "magnetic_order": "none"}, "notes_on_the_results": {"notes": ["The remaining notes are on the crystal's structure and ground state.", "Learned potentials relaxed some other structures of this formula and put them higher, and DFT didn't calculate them, so one may still be lower."]}, "run_times": {"this_property": ["The learned potential PET-OMat, first guess at the structure, which DFT may not use (3 atoms): 10 s on 4 vCPUs (AMD EPYC).", "The learned potential PET-OMat, screening and relaxations of candidate slabs, 3 runs (at most 128 atoms): from 23 s (1 face) to 83 s (13 faces) on 16 vCPUs, summing to 2.6 min.", "r²SCAN relaxation in a fixed cell, 2 runs (cell with vacuum): 14 s (15 atoms, 25 k-points, 3 steps) and 24 s (18 atoms, 16 k-points, 4 steps) on 4 vCPUs (AMD EPYC).", "r²SCAN relaxation in a fixed cell, 4 runs (cell with vacuum): from 12 s (21 atoms, 25 k-points, 2 steps) to 7.3 min (84 atoms, 6 k-points, 5 steps) on 16 vCPUs (AMD EPYC), summing to 9.3 min.", "r²SCAN single point, 9 runs: from 2 s (3 atoms, 252 k-points) to 13 s (24 atoms, 25 k-points, cell with vacuum) on 4 vCPUs (AMD EPYC), summing to 55 s.", "r²SCAN single point, 3 runs (cell with vacuum): from 18 s (60 atoms, 4 k-points) to 52 s (60 atoms, 6 k-points) on 16 vCPUs (AMD EPYC), summing to 1.9 min.", "r²SCAN single point with band energies, 3 runs (cell with vacuum): from 8 s (24 atoms, 25 k-points, bands at 34 k-points) to 3.7 min (84 atoms, 6 k-points, bands at 17 k-points) on 16 vCPUs, summing to 4.1 min.", "r²SCAN single point with band energies, 2 runs (3 atoms, bands at 1 k-point): 1 s (6×6×6 k-mesh) and 1 s (128 k-points) on 4 vCPUs (AMD EPYC).", "HSE06 single point with band energies (3 atoms, 6×6×6 k-mesh, bands at 1 k-point): 10 s on 16 vCPUs (Intel Xeon).", "HSE06 single point, 3 runs (cell with vacuum): from 44 s (15 atoms, 16 k-points) to 60 min (60 atoms, 4 k-points) on 16 vCPUs (AMD EPYC), summing to 61 min.", "Together these used 21 vCPU-hours.", "These runs were for 3 cuts of its faces together."]}}